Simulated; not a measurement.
{"formula": "CsPuF3", "space_group": "C2/m", "property": "effective masses", "method": {"name": "r²SCAN without spin–orbit coupling or phonons, as the bare bands' conductivity masses, averaged over each edge's carriers at 300 K", "program": "The DFT code and BoltzTraP2 26.3.1"}, "notes": ["A carrier's mass is the harmonic mean over directions.", "The distance to the next band is the least at one k-point, among the states within 0.1 eV of the edge.", "The moments are held in their order, which a real crystal may have lost at 300 K. Another order, even of nearly the same energy, can halve or double a heavy mass.", "Values are capped at 50 mₑ. A heavier mass is only rough, and the interpolation's noise can make it far too light.", "In reality an actinide's 5f bands are much changed by spin–orbit coupling and by correlation, which are left out, so the figures for any edge that is made of them are only a rough guide.", "The remaining notes are on the crystal's structure and ground state.", "A partly filled 5f shell has several states in r²SCAN, and a calculation can end in one that is up to 0.1 eV per atom above the lowest, with another gap and another ranking of the magnetic orders. An order of the 5f electrons can distort a crystal far more here than it really does: in our tests it strained a cubic one by 3.5%.", "r²SCAN puts the filled 5f levels of plutonium too high and the empty ones too low, so the real gap may be much wider than r²SCAN's, as it was by 1.5 to 2 eV in our tests of three dioxides.", "With spin–orbit coupling a gap in r²SCAN is usually too narrow, so it needn't be nearer the real one than the gap without.", "r²SCAN can choose the wrong magnetic order, or give one to a crystal that really has none."], "caution": "Some of these results are doubtful; see the notes after them.", "structure": {"cell": {"a": 10.964, "b": 6.371, "c": 7.325, "beta": 117.48}, "sites": [["Cs", "4i", 0.1278, 0, 0.3791], ["Pu", "4i", 0.3614, 0, 0.0398], ["F", "4i", 0.4062, 0, 0.728], ["F", "8j", 0.1899, 0.239, 0.7838]], "relaxed_in": "r²SCAN", "starting_structure": "a calculated one from the Alexandria database"}, "values": {"electron_mass_mₑ": 37, "electron_masses_by_direction_mₑ": {"at 11° from the normal to the bc plane": 28, "along b": 32, "at 11° from c": "over 50"}, "electron_density_of_states_mass_mₑ": 11, "effective_density_of_conduction_states_at_300_K_per_cm3": 9.6e+20, "distance_to_the_next_conduction_band_of_its_spin_eV": 0.0, "hole_mass_mₑ": 6.6, "hole_masses_by_direction_mₑ": {"along b": 2.3, "at 18° from the normal to the ab plane": "over 50", "at 18° from a": "over 50"}, "hole_density_of_states_mass_mₑ": 8.7, "effective_density_of_valence_states_at_300_K_per_cm3": 6.4e+20, "distance_to_the_next_valence_band_of_its_spin_eV": 0.22}, "ground_state": {"method": "r²SCAN", "program": "dft", "energy_above_hull_meV_per_atom": 99, "magnetic_order": "antiferromagnetic", "kind_of_order_is_decided_in_this_method": false}, "notes_on_the_results": {"notes": ["Electrons: 28.2 mₑ at 11° from the normal to the bc plane, 32.0 along b and 74 at 11° from c, with a harmonic mean of 37.4. Their density-of-states mass, with all bands and valleys, is 11.4 mₑ. At the edge's own wavevector, the next band of its spin lies 0.05 eV higher. Among the states within 0.1 eV of the edge, that vertical distance falls to zero.", "Holes: 2.29 mₑ along b, 63 at 18° from the normal to the ab plane and 13000 at 18° from a, with a harmonic mean of 6.62. Their density-of-states mass, with all bands and valleys, is 8.71 mₑ. At the edge's own wavevector, the next band of its spin lies 0.34 eV lower. Among the states within 0.1 eV of the edge, that vertical distance falls to about 0.22 eV.", "The gap of these bands, 0.45 eV, is well under HSE06's, 0.85, so their edges may be other states than the real ones, or have other shapes.", "The magnetic cell is twice as large as the crystal's primitive cell. That folds the bands, so the next band can be the same one, brought from another wavevector.", "The remaining notes are on the crystal's structure and ground state.", "The crystal's relaxation began in space group R-3m with 10 atoms in the primitive cell, and didn't keep that symmetry.", "The ground state's moments on plutonium are the spins alone, without the orbital moments that spin–orbit coupling brings. The real moments on plutonium, and their order, may be quite different, or they may vanish.", "The magnetic order is undecided, since the states that were compared may fill their orbitals differently."], "on_the_method": {"known_error": "We have no test on magnets or on bands as narrow as its electrons' and holes', whose masses depend strongly on the functional, and whose real carriers often hop as small polarons."}}, "run_times": {"this_property": ["r²SCAN single point with band energies, 5 runs (20 atoms, 98 k-points, spin-polarised): from 51 s (bands at 1 k-point) to 3.4 min (bands at 39 k-points) on 16 vCPUs (Intel Xeon), summing to 12 min.", "BoltzTraP2, band interpolation and Boltzmann transport (20 atoms, 16 bands, 252 irreducible k-points): 4 s on 4 vCPUs (AMD EPYC).", "Together these used 3.2 vCPU-hours."]}}